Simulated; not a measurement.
{"formula": "Sc2GeSb", "space_group": "Cmcm", "property": "optical response and colour of a metal", "method": {"name": "r²SCAN", "program": "dft", "known_error": "In our tests on 21 metals, its reflectance near 633 nm missed the measured one by 4 percentage points in the median, but by 19 to 28 in copper, TiN and AuAl₂, and in an earlier test by 38 in VN."}, "notes": ["The spectrum is that of independent particles, without local fields or spin–orbit coupling. The free electrons' damping isn't calculated, but taken as 0.1 eV. The transitions between bands are smeared by 0.1 eV, and their lifetimes, which would smooth peaks and dips, are left out.", "A reflectance is a flat surface's at normal incidence, and the colour is that of its mirror reflection in daylight. They and ε are means over polarisations. The film is free-standing and has that mean ε, and the sunlight is AM1.5G. The sphere is far smaller than the wavelength, and a value for a range is a mean over photon energy.", "The lowest plasmon is taken as the first energy at which ε₁ rises through zero with an ε₂ under 2, or under 5 if that zero is sharp. The strongest peak of energy loss can lie far higher. Over 8 eV ε₁ often grazes zero, so the plasmon can be many eV wide, and another zero could have counted. Its energy hasn't been tested against measurement."], "structure": {"cell": {"a": 4.139, "b": 21.841, "c": 3.938}, "sites": [["Sc", "4c", 0, 0.0589, 0.25], ["Sc", "4c", 0, 0.3242, 0.25], ["Ge", "4c", 0, 0.4568, 0.25], ["Sb", "4c", 0, 0.1885, 0.25]], "relaxed_in": "r²SCAN", "starting_structure": "a calculated one from the Alexandria database"}, "values": {"unscreened_plasma_energy_of_free_electrons_eV": 2.61, "least_unscreened_plasma_energy_over_polarisations_eV": 1.75, "polarisation_of_plasmon_and_onset": "along c", "lowest_plasmon_eV": 15.93, "interband_onset_eV": null, "reflectance_percent": {"450 nm": 45, "550 nm": 46, "633 nm": 45, "650 nm": 45}, "permittivity_at_633_nm": {"ε1": 8.5, "ε2": 16}, "interband_ε2": {"0.5 eV": 33, "0.75 eV": 27, "1 eV": 22, "1.25 eV": 18, "1.5 eV": 15, "2 eV": 16, "3 eV": 14, "5 eV": 8.9}, "colour_CIELAB": {"L*": 74, "a*": -2, "b*": 1, "C*": 3}, "sunlight_absorbed_by_an_opaque_piece_percent": 52, "daylight_through_a_10_nm_film_percent": 26, "width_of_hyperbolic_range_eV": 0.0, "absorption_of_a_small_sphere_in_water_um2_per_um3": {"400 to 700 nm": 13, "700 to 1350 nm": 6.0}, "mean_interband_ε2_from_800_to_2500_nm": 22}, "ground_state": {"method": "r²SCAN", "program": "dft", "energy_above_hull_meV_per_atom": 63, "magnetic_order": "none"}, "notes_on_the_results": {"notes": ["The free electrons' plasma energy is 2.61 eV (1.7 along a, 2.3 along b and 3.5 along c). The plasmon is given for light polarised along c, where the crystal conducts best. That polarisation's ε₁ first rises through zero at 0.79 eV, but with an ε₂ of 23 that is too damped to count as a plasmon. The lowest zero that is sharp, or has little loss, is the plasmon at 15.93 eV.", "For light polarised along c, the ε₂ of the transitions between bands is already over 1 at 0.3 eV, the lowest energy that is looked at, so no onset is given. A clear window, in which it stays under 1 just above the plasmon, is looked for only where the plasmon lies under 5 eV.", "The absorption of a small sphere of it in water has no strong, clear peak between 0.5 and 5 eV, but rises to 55 μm² per μm³ by 5 eV. The sphere's plasmon needs ε₁ near −3.5 and a small ε₂.", "From 3.48 eV to 4.46 eV, ε₁ is negative for one polarisation and positive for another, and that is the widest of several such stretches. But to count as hyperbolic it has to be larger in size than ε₂ in both, and no such range is 0.05 eV wide. Within that stretch it comes nearest at 4.34 eV, where ε is −0.13 + 11i along a, 1.5 + 11i along b and −1.4 + 11i along c."]}, "run_times": {"this_property": ["r²SCAN single point with independent-particle optics (8 atoms, 336 k-points, 84-point k-mesh for the optics, 123 bands, k·p interpolation between the k-points): 1.7 min on 4 vCPUs (AMD EPYC)."]}}